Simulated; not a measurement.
{"formula": "VMo3Ga2C2", "space_group": "P3m1", "property": "electric field gradients and quadrupole couplings", "method": {"name": "r²SCAN", "program": "dft", "known_error": "In our tests on 74 crystals, none a known magnet or with a U, 83 quadrupole couplings lay typically 10% from the measured ones, but small ones can be far off, and in four salts with nearly degenerate d orbitals Fe's Mössbauer splittings were mostly 1.6 to 3 times too large."}, "notes": ["The gradients are for atoms at rest. Vzz is the tensor's principal value of largest size. A coupling is the size of eQVzz/h, for the isotope's tabulated quadrupole moment Q (Stone, IAEA, INDC(NDS)-0833, 2021). A site's number counts its element's sites in the structure's order.", "The gradients are those of the magnetic state, whose order, uneven filling of the orbitals or slight distortion can give a site a gradient or an asymmetry that the structure's symmetry forbids. Where it makes a site's atoms differ, the largest is given. An NQR line leaves out the hyperfine field of that order, which would split it."], "caution": "Some of these results are doubtful; see the notes after them.", "structure": {"cell": {"a": 3.02, "c": 13.03}, "sites": [["V", "1a", 0, 0, 0], ["Mo", "1a", 0, 0, 0.3196], ["Mo", "1b", "1/3", "2/3", 0.5025], ["Mo", "1b", "1/3", "2/3", 0.8284], ["Ga", "1a", 0, 0, 0.665], ["Ga", "1b", "1/3", "2/3", 0.1574], ["C", "1c", "2/3", "1/3", 0.411], ["C", "1c", "2/3", "1/3", 0.9207]], "relaxed_in": "r²SCAN", "starting_structure": "a calculated one from the Open Quantum Materials Database"}, "values": {"sites": {"V": {"Vzz_1e21_V_per_m2": 0.8, "asymmetry": 0.0, "isotope": "51V", "quadrupole_coupling_size_MHz": 1.0, "highest_NQR_line_MHz": 0.215}, "Mo1": {"Vzz_1e21_V_per_m2": 1.57, "asymmetry": 0.0, "isotope": "95Mo", "quadrupole_coupling_size_MHz": 0.837, "highest_NQR_line_MHz": 0.251}, "Mo2": {"Vzz_1e21_V_per_m2": 2.07, "asymmetry": 0.0, "isotope": "95Mo", "quadrupole_coupling_size_MHz": 1.1, "highest_NQR_line_MHz": 0.331}, "Mo3": {"Vzz_1e21_V_per_m2": 1.69, "asymmetry": 0.0, "isotope": "95Mo", "quadrupole_coupling_size_MHz": 0.899, "highest_NQR_line_MHz": 0.27}, "Ga1": {"Vzz_1e21_V_per_m2": -12.6, "asymmetry": 0.0, "Vzz_axis": "along c", "isotope": "69Ga", "quadrupole_coupling_size_MHz": 52.1, "highest_NQR_line_MHz": 26.1}, "Ga2": {"Vzz_1e21_V_per_m2": -12.6, "asymmetry": 0.0, "Vzz_axis": "along c", "isotope": "69Ga", "quadrupole_coupling_size_MHz": 51.9, "highest_NQR_line_MHz": 25.9}, "C1": {"Vzz_1e21_V_per_m2": 0.04}, "C2": {"Vzz_1e21_V_per_m2": 0.01}}}, "ground_state": {"method": "r²SCAN", "program": "dft", "energy_above_hull_meV_per_atom": 42, "magnetic_order": "ferromagnetic", "kind_of_order_is_decided_in_this_method": false}, "notes_on_the_results": {"notes": ["By Löwdin's projections, Ga1's p orbital along the axis of Vzz holds 0.95 electrons, and the two across it 0.64 each on average; Ga2's p orbital along the axis of Vzz holds 0.97 electrons, and the two across it 0.65 each on average. These counts move charge from anions to cations, so they compare only between sites with like neighbours, and to about 0.03 electron. In our tests such counts followed large changes of a gradient, but not always those of about 10%.", "At V, Mo1, Mo2, Mo3, C1 and C2, a coarser mesh of k-points may change the gradient by up to a quarter, or by 0.04 × 10²¹ V/m² where it is small.", "At C1 the asymmetry comes out as 0.00. Only Vzz is given as a value, and it shows only that the gradient is near zero, since in a metal so small a one may be mostly the k-mesh's noise.", "At C2 the asymmetry comes out as 0.00. Only Vzz is given as a value, and it shows only that the gradient is near zero, since in a metal so small a one may be mostly the k-mesh's noise.", "The remaining notes are on the crystal's structure and ground state.", "The magnetic order is undecided, since the lowest states are too close to rank with confidence. DFT often gives a metal weak moments that the real one lacks, so this one's may not be real."]}, "run_times": {"this_property": ["r²SCAN single point with electric field gradients, 2 runs (8 atoms, spin-polarised): 69 s (4,500 k-points) and 76 s (1,764 k-points) on 16 vCPUs (AMD EPYC).", "r²SCAN single point (8 atoms, 1,024 k-points, spin-polarised): 36 s on 16 vCPUs (AMD EPYC).", "Together these used 48 vCPU-minutes."]}}